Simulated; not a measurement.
{"material": "amorphous Fe₇₁P₁₇Nb₁₂", "nominal_atomic_percent": {"Fe": 71.0, "Nb": 12.0, "P": 17.0}, "how_its_cells_were_made": "The learned potential PET-OMat-S 1.0 cooled 4 melts of about 100 atoms (starting temperature 1700 to 1800 K) at 19 to 20 K/ps, with its pressure corrected to DFT's, to 45% of their starting temperature, and then to 300 K in a few ps. VASP, in r²SCAN at one k-point, with collinear spin from a ferromagnetic start, then relaxed each glass's atoms and volume at 0 K. So fast a quench leaves more disorder than a real glass has, and the composition may really crystallise or unmix.", "cell": "Number 4 of 4. One cell's values scatter about the glass's.", "atoms_in_the_cell": {"Fe": 73, "Nb": 12, "P": 18}, "structure": {"method": "A learned potential's quench, relaxed in r²SCAN by VASP.", "cubic_cell_side_angstrom": 10.903, "positions_angstrom": {"Fe": [[2.19, 0.69, 3.34], [2.45, 7.27, 8.38], [0.24, 4.18, 9.78], [8.13, 1.38, 10.62], [7.07, 3.43, 7.48], [9.08, 2.75, 8.83], [6.86, 3.89, 4.94], [5.38, 3.74, 1.14], [7.3, 10.16, 9.9], [8.49, 5.7, 4.57], [5.45, 1.2, 0.03], [5.51, 6.01, 5.85], [3.56, 8.08, 1.3], [7.32, 4.45, 2.48], [9.86, 6.79, 6.27], [10.51, 6.09, 0.13], [0.53, 8.34, 9.62], [8.07, 6.11, 0.68], [5.01, 10.11, 9.05], [6.94, 9.78, 7.45], [2.68, 9.63, 7.98], [1.91, 6.56, 10.69], [9.96, 7.96, 1.55], [1.37, 9.07, 0.82], [5.33, 9.29, 0.34], [6.94, 10.89, 1.62], [10.68, 1.82, 10.59], [1.3, 7.0, 2.25], [0.14, 10.1, 2.83], [1.31, 7.6, 4.74], [9.91, 0.66, 4.37], [6.83, 10.53, 4.77], [9.27, 1.12, 1.96], [1.85, 10.19, 5.62], [9.2, 3.36, 3.66], [5.75, 6.86, 1.35], [8.6, 9.74, 3.05], [4.39, 6.83, 10.0], [0.99, 4.44, 1.42], [9.07, 0.43, 8.48], [10.45, 9.22, 5.31], [3.16, 5.17, 5.34], [3.24, 8.1, 6.01], [2.3, 1.15, 7.46], [4.22, 10.09, 4.21], [6.78, 7.78, 9.57], [7.93, 7.24, 2.83], [8.51, 1.83, 6.21], [2.34, 9.18, 3.21], [6.97, 3.42, 10.12], [1.41, 6.02, 6.6], [2.41, 3.09, 3.91], [2.19, 2.13, 9.89], [7.18, 7.39, 7.12], [3.17, 0.04, 10.44], [5.9, 5.46, 8.25], [7.63, 1.63, 3.75], [8.06, 8.43, 5.12], [1.3, 0.58, 1.06], [5.95, 8.99, 2.9], [4.61, 3.66, 9.39], [3.92, 10.64, 1.82], [2.15, 4.41, 8.25], [10.77, 1.15, 6.62], [4.91, 8.0, 7.83], [1.7, 3.26, 6.25], [3.67, 5.52, 1.19], [0.33, 2.3, 2.5], [4.69, 4.35, 3.47], [6.61, 1.3, 8.47], [9.76, 5.56, 2.37], [7.59, 8.61, 0.96], [0.09, 6.27, 8.56]], "Nb": [[4.03, 7.19, 3.68], [9.35, 8.78, 8.03], [10.06, 4.1, 6.78], [8.54, 5.51, 9.06], [4.68, 10.87, 6.59], [9.69, 10.17, 0.22], [4.97, 1.73, 3.64], [4.38, 3.15, 6.67], [9.28, 3.63, 0.72], [0.72, 10.85, 9.11], [3.17, 2.51, 1.39], [0.41, 5.07, 4.32]], "P": [[9.14, 7.78, 10.27], [4.18, 1.44, 8.77], [0.55, 2.5, 8.29], [8.85, 10.48, 6.23], [6.15, 5.47, 10.46], [6.32, 1.78, 5.83], [0.84, 8.35, 7.12], [2.99, 1.37, 5.31], [7.08, 2.31, 1.57], [6.25, 6.02, 3.64], [0.13, 2.6, 4.79], [7.83, 5.34, 6.66], [3.02, 8.7, 10.04], [2.56, 5.19, 3.1], [10.06, 7.45, 3.82], [3.84, 5.79, 7.45], [5.6, 8.63, 5.57], [2.52, 4.28, 10.56]]}}, "density": {"method": "The volume that VASP's r²SCAN gave after the learned potential's quench.", "known_error": "Against 31 measured amorphous metals it was 3% high on average, and its root-mean-square error in a change was 9%.", "g_per_cm3": 7.37}}